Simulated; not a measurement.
{"formula": "Zr2Mn3Ni", "space_group": "R-3m", "property": "magnetocrystalline anisotropy and orbital moments", "method": {"name": "r²SCAN with spin–orbit coupling, in the projected form, by second variation, summed by tetrahedra, without the spins' canting", "program": "dft", "known_error": "On 20 ferromagnetic metals in our tests, given their measured structures and orders, it had the measured easy direction for 16 and the anisotropy constant within a factor of two for 10, but another order can reverse its sign. r²SCAN has no unique form for spins that can tilt. On 60 random magnets with small cells, in the DFT code but with smearing, older PAW data and coarser k-meshes, the spin–orbit part in its multicollinear form, which we trust less, differed from the projected form's by a median of 21%, and had the other sign for 6."}, "notes": ["The anisotropy is for 0 K, and includes the dipolar energy. We haven't tested the orbital moments against measurements.", "The remaining notes are on the crystal's structure and ground state.", "r²SCAN can give a metal moments that are too large, or that the real one lacks, and can choose the wrong order.", "r²SCAN's large moments on Mn made several metals' volumes over 5% too large in our tests."], "structure": {"cell": {"a": 5.222, "c": 12.182}, "sites": [["Zr", "6c", 0, 0, 0.3739], ["Mn", "9d", 0.5, 0, 0.5], ["Ni", "3a", 0, 0, 0]], "relaxed_in": "r²SCAN", "starting_structure": "a calculated one from the Alexandria database"}, "values": {"anisotropy_constant_MJ_per_m3": -0.75, "anisotropy_energy_meV_per_magnetic_atom": -0.11, "easy_plane_at_right_angles_to": "c", "direction_is_clear_of_the_k_point_error": true, "field_that_turns_it_out_of_the_plane_T": 2.1, "spin_magnetisation_T": 0.89, "orbital_moments_μB": {"spins along c": {"Zr": -0.021, "Mn": 0.006, "Ni": 0.041}, "spins along a": {"Zr": -0.026, "Mn": 0.007, "Ni": 0.038}}}, "ground_state": {"method": "r²SCAN", "program": "dft", "energy_above_hull_meV_per_atom": 0, "magnetic_order": "ferrimagnetic"}, "notes_on_the_results": {"notes": ["Spin–orbit coupling is added to the collinear state by second variation. In r²SCAN the spin moments within atomic spheres are Zr −0.86, Mn 3.23, Ni 0.56 μB. The magnetic atoms are taken to be those of Mn and Ni.", "The spins lie in the plane at right angles to c. Along c they cost 0.113 meV per magnetic atom more, so K = −0.75 MJ/m³, to within about 0.01 from the k-points and how they are summed.", "In meV per magnetic atom, the energy along a less that along c is made of −0.052 from spin–orbit coupling in second variation with smearing, +0.000 from removing the smearing and −0.060 from the dipolar fields between the atoms (without a sample's shape). Half the change in each element's spin–orbit energy is Zr +0.053, Mn −0.089, Ni −0.016. That splits what two elements cause together equally between them, and would add up to the first part if second order were exact.", "Orbital moments are means over a site's atoms, projected on orthogonalised (Löwdin) atomic orbitals, in second variation, and positive where parallel to the atom's spin.", "As a magnet it has no easy axis, and so no magnetic hardness.", "The dipolar part is summed over the spin density of the run without spin–orbit coupling. It leaves out each atom's field on itself, taking an atom to be all the points that lie nearest to it. With touching spheres as the atoms, it would be −0.062 meV per magnetic atom, in place of −0.060.", "In its projected form, r²SCAN sees the spin density only along the direction that is being tested, so a tilt of the spins away from that direction has no exchange field. Symmetry lets the spins cant when they lie along some of these directions. The projected form leaves out the energy of that canting, which can exceed the whole anisotropy, and reverse its sign.", "The finest k-mesh has 3,456 points. The directions' energies are summed on it by tetrahedra, which have no smearing but converge more slowly with the k-mesh. The density, the spin and orbital moments and the elements' shares have a Gaussian smearing of 0.1 eV. The PAW data and the cutoff, of 528 eV, are the defaults of the DFT code."]}, "run_times": {"this_property": ["r²SCAN single point (6 atoms, 432 k-points, spin-polarised): 14 s on 4 vCPUs (Intel Xeon).", "NumPy and SciPy, dipolar sum over the spin density: 3 s on 4 vCPUs (Intel Xeon).", "r²SCAN single point with force-theorem magnetic anisotropy, continued from the converged state (6 atoms, 432 k-points, 3,456-point k-mesh for the non-self-consistent bands, spin-polarised): 99 s on 4 vCPUs (Intel Xeon).", "Together these used 7.7 vCPU-minutes."]}}